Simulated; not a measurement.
{"formula": "C8N2F4", "space_group": "P2_12_12_1", "property": "effective masses", "method": {"name": "r²SCAN+rVV10 without spin–orbit coupling or phonons, as the bare bands' conductivity masses, averaged over each edge's carriers at 300 K", "program": "The DFT code and BoltzTraP2 26.3.1"}, "notes": ["A carrier's mass is the harmonic mean over directions.", "The distance to the next band is the least at one k-point, among the states within 0.1 eV of the edge.", "Values are capped at 50 mₑ. A heavier mass is only rough, and the interpolation's noise can make it far too light.", "Coordinates of k are in the reciprocal axes of the conventional cell.", "The remaining notes are on the crystal's structure and ground state.", "In a crystal of molecules, the gap in r²SCAN+rVV10 was typically 35 to 45% narrower than by G₀W₀ in our tests."], "structure": {"cell": {"a": 5.485, "b": 10.417, "c": 12.279}, "sites": [["C", "4a", 0.0894, 0.1189, 0.1252], ["C", "4a", 0.0896, 0.0089, 0.0573], ["C", "4a", 0.0945, 0.4187, 0.4309], ["C", "4a", 0.0931, 0.6341, 0.2978], ["C", "4a", 0.2247, 0.0076, 0.4785], ["C", "4a", 0.225, 0.4577, 0.7861], ["C", "4a", 0.2242, 0.565, 0.8527], ["C", "4a", 0.2253, 0.7877, 0.6147], ["N", "4a", 0.0665, 0.0191, 0.4172], ["N", "4a", 0.067, 0.7151, 0.6063], ["F", "4a", 0.0523, 0.4418, 0.7127], ["F", "4a", 0.0502, 0.6518, 0.8429], ["F", "4a", 0.1009, 0.3155, 0.4931], ["F", "4a", 0.0965, 0.7362, 0.234]], "relaxed_in": "r²SCAN+rVV10", "starting_structure": "a measured one from the Crystallography Open Database"}, "values": {"electron_mass_mₑ": 4.2, "electron_masses_by_direction_mₑ": {"along a": 1.6, "along b": 21, "along c": 36}, "electron_density_of_states_mass_mₑ": 8.2, "effective_density_of_conduction_states_at_300_K_per_cm3": 5.9e+20, "conduction_bottom_at": "near k = (0.48, 0, 0)", "distance_to_the_next_conduction_band_eV": 0.0, "hole_mass_mₑ": 5.1, "hole_masses_by_direction_mₑ": {"along a": 2.2, "along c": 8.1, "along b": "over 50"}, "hole_density_of_states_mass_mₑ": 8.9, "effective_density_of_valence_states_at_300_K_per_cm3": 6.6e+20, "valence_top_at": "zone-boundary point k = (0.5, 0.5, 0)", "distance_to_the_next_valence_band_eV": 0.0}, "ground_state": {"method": "r²SCAN+rVV10", "program": "dft", "energy_above_hull_meV_per_atom": 406, "magnetic_order": "none"}, "notes_on_the_results": {"notes": ["The valence band comes within 0.02 eV of its top at a point near k = (0.48, 0, 0) too.", "Holes, whose edge lies at the zone-boundary point k = (0.5, 0.5, 0): 2.17 mₑ along a, 8.11 along c and 270 along b, with a harmonic mean of 5.11. Their band comes within 0.02 eV of that edge at a point near k = (0.48, 0, 0), where the gap counts as direct. Their density-of-states mass, with all bands and valleys, is 8.88 mₑ. Two bands meet at the edge, to within 5 meV.", "The remaining notes are on the crystal's structure and ground state.", "Its volume ends 6% smaller than in the measured structure from which it began. The calculation leaves out thermal and zero-point expansion."], "on_the_method": {"known_error": "We have no test on crystals of molecules or on bands as narrow as its electrons' and holes', whose masses depend strongly on the functional, and whose real carriers often hop as small polarons."}}, "run_times": {"this_property": ["r²SCAN+rVV10 single point with band energies, 6 runs (56 atoms, 16 k-points): from 30 s (bands at 2 k-points) to 5.2 min (bands at 320 k-points) on 16 vCPUs (Intel Xeon), summing to 12 min.", "BoltzTraP2, band interpolation and Boltzmann transport (56 atoms, 12 bands, 281 irreducible k-points): 4 s on 4 vCPUs (AMD EPYC).", "Together these used 3.3 vCPU-hours."]}}